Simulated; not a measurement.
{"formula": "KBr2Cl", "space_group": "Cm", "property": "relaxed structure and formation energy", "method": {"name": "r²SCAN+rVV10", "program": "dft"}, "notes": ["The hull is built from a list of measured and predicted phases of these elements, in the same method. Most of those were relaxed by a learned potential and then loosely by DFT, which in a few left the potential's cell as it was.", "A label such as Br1 counts that element's sites, in the structure's order.", "The formation energy is relative to bcc K, solid Br₂ and Cl₂ molecules.", "The gap of a halide in r²SCAN+rVV10 is typically 25 to 35% too narrow, by our tests."], "caution": "Some of these results are doubtful; see the notes after them.", "values": {"formation_energy_eV_per_atom": -1.114, "energy_above_hull_meV_per_atom": 49, "cohesive_energy_eV_per_atom": 2.41, "band_gap_eV": 2.24, "gap_is_direct": false, "least_direct_gap_eV": 2.6, "density_g_per_cm3": 3.07, "volume_Å3_per_atom": 31.67, "magnetic_order": "none", "dimensions_of_bonding": 3, "is_polar": true, "nearest_neighbours_Å": {"Br–Br": 2.49, "Br–Cl": 2.49, "K–Cl": 3.1}, "neighbours": {"K": "3 Cl (2 at 3.10 and 1 at 3.21 Å) and 7 Br at 3.29 to 3.91 Å [1 more Br at 4.60 Å]", "Br1": "1 Br at 2.49 Å and 3 K (2 at 3.29 and 1 at 3.59 Å)", "Br2": "1 Br at 2.49 Å, 1 Cl at 2.49 Å (Br–Br–Cl 178°) and 4 K (2 at 3.44 and 2 at 3.91 Å)", "Cl": "1 Br at 2.49 Å and 3 K (2 at 3.10 and 1 at 3.21 Å)"}, "lowest_mixture_of_other_formulas": [{"formula": "K4Br9Cl3", "space_group": "Pm", "share_of_atoms": 0.5, "formation_energy_eV_per_atom": -1.13, "structure_is_from": "our own calculations"}, {"formula": "K4Br7Cl5", "space_group": "Pm", "share_of_atoms": 0.5, "formation_energy_eV_per_atom": -1.188, "structure_is_from": "our own calculations"}], "energy_above_that_mixture_meV_per_atom": 46}, "structure": {"cell": {"a": 9.571, "b": 4.871, "c": 5.484, "beta": 82.35}, "sites": [["K", "2a", 0, 0, 0], ["Br", "2a", 0.3152, 0, 0.2882], ["Br", "2a", 0.5062, 0, 0.5555], ["Cl", "2a", 0.6908, 0, 0.8359]], "relaxed_in": "r²SCAN+rVV10", "before_relaxation": {"source": "a calculated one from the Alexandria database", "space_group": "Cm", "cell": {"a": 10.121, "b": 4.854, "c": 6.638, "beta": 95.4}, "sites": [["K", "2a", 0, 0, 0], ["Br", "2a", 0.3665, 0, 0.2812], ["Br", "2a", 0.5278, 0, 0.5904], ["Cl", "2a", 0.6847, 0, 0.9094]]}}, "notes_on_the_results": {"notes": ["DFT reaches this structure both by itself and after a learned potential has taken the relaxation's first steps. No distortion of lower symmetry was looked for, except any that an order of spins or orbitals brings, so the crystal may be unstable against one.", "The crystal's relaxation moved far from the starting structure.", "The crystal lies 49 meV per atom above another structure of this formula, one from our own calculations in space group Pnma. That structure has a formation energy of −1.162 eV per atom and 29.4 Å³ per atom, and is listed with 16 atoms in its primitive cell. On its own mesh of k-points, that structure's gap is 2.5 eV in r²SCAN+rVV10.", "No moments survive from a start with parallel spins.", "The band gap is indirect, from the zone-boundary point k = (1, 0, 0.5) to a point near k = (0.44, 0, 0.25). The least direct gap lies at a point near k = (0.56, 0.16, 0.22). Here k is in the reciprocal axes of the conventional cell."], "on_the_method": {"known_error": "On compounds with a large volume per atom in our tests, it missed measured formation enthalpies by 0.06 eV per atom and volumes by 1.7% on average. Its competing phases and elements may have used any of our builds. Put on one zero, their energies agreed within 0.13 meV per atom in nine of ten, but about one magnetic run in fifty ended in another state."}}, "run_times": {"relaxation_and_ground_state": ["The learned potential PET-MAD, first guess at the structure, which DFT may not use (4 atoms): 12 s on 4 vCPUs (AMD EPYC).", "r²SCAN+rVV10 single point, 3 runs (4 atoms): from 11 s (72 k-points, spin-polarised) to 12 s (300 k-points) on 4 vCPUs (Intel Xeon), summing to 35 s.", "r²SCAN+rVV10 relaxation, 3 runs (4 atoms): from 9 s (48 k-points, 2 steps) to 15 s (72 k-points, 8 steps) on 4 vCPUs (Intel Xeon), summing to 36 s.", "r²SCAN+rVV10 single point with band energies, 3 runs (4 atoms, 72 k-points): from 8 s (bands at 25 k-points) to 16 s (bands at 155 k-points) on 4 vCPUs (Intel Xeon), summing to 35 s.", "Together these used 7.9 vCPU-minutes."]}}